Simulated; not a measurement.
{"subject": "Segregation of Ni to the coincidence interface of Ru(0001) with TiN(001)", "series": ["Guests at the coincidence interface of Ru(0001) with TiN(001), in which the guest changes", "Ni at the interfaces of Ru (hcp), in which the other material or the faces that meet changes"], "method": "Plane-wave PAW r²SCAN, at a cutoff of 510 eV, with no spin–orbit coupling, zero-point energy or entropy. The periodic cell has 184 sites and one guest for every 1.01 nm² of the interface, 9.8 Å from its images. Its size is fixed, and its second interface, whose atoms are held, is 12.9 Å away across the Ru. The learned potential PET-MAD proposed forms at the interface from 47 starts. r²SCAN relaxed 8 of those forms, mostly the likeliest to be lowest. The perfect crystal, in a cell of 96 sites, was searched likewise. The starts had the guest both on sites and in holes, and an atom that it replaces goes to the perfect crystal. A guest beside a vacancy wasn't tried, and a large one may lie lower there. Nor was it tried on the sites of the TiN or inside that, where it may lie lower. Relaxations ran to 0.015 eV/Å, looser than the program's default, on 4 k-points with a Gaussian smearing of 0.25 eV. Each energy is a single point on 26 k-points, at a smearing of 0.15 eV, with a search for lower electronic states, extrapolated to no smearing. In those the program solves a few k-points and interpolates to the rest, which isn't its default, and the search's trials take a coarser mesh. The other cells' meshes are about as dense. The other methods are such single points on r²SCAN's lowest structures, scaled to their own volume of Ru: PBEsol (480 eV, lengths × 0.9954) and RPBE (480 eV, lengths × 1.0116). Neighbours are an element's atoms up to 1.25 times as far as its nearest. A segregation energy is a form's energy less that of the guest's lowest form in the perfect crystal, so a negative one means that the interface binds it. Whether the guest would dissolve or precipitate isn't tested.", "known_errors": "In our tests on 6 cases at interfaces, twice the area moved the lowest segregation energy by 0.04 eV on average (8% of the mean size, and at most 0.11 eV), and the change in the work of separation by 0.07 eV on average (8% of the mean size, and at most 0.18 eV). Harder searches on other potentials found a form over 0.05 eV lower, in the bulk or at the interface, in none of 20 random cases, and on the faces in 4 of 20. None of those tests had a compound wire or SiO2. ", "lab_check": "Too few measurements could be compared to pass or fail our segregation energies at interfaces. Against the only one, a loosely measured enthalpy at Al's interface with Al₂O₃, r²SCAN bound the guest too weakly, by 57% of the measured size.", "clean_interface": {"method": "r²SCAN", "surface_cells_of_wire_and_partner": [16, 11], "angle_between_their_shortest_lattice_vectors_deg": 4.3, "wire_strain_percent": 0, "partner_principal_strains_percent": [3.1, -0.2], "wire_thickness_A": 12.9, "partner_thickness_A": 8.6, "wire_atoms_in_a_full_layer": 16, "wire_atoms_added_at_the_interface": 0, "wires_outer_layers": [{"atoms": 16, "spacing_from_the_partners_first_layer_A": 2.24}], "pairs_across_the_interface": {"Ru-N": {"shortest_A": 2.16, "within_2.6_A": {"pairs_per_nm2": 9.9, "mean_A": 2.26}}, "Ru-Ti": {"shortest_A": 2.44, "within_3.67_A": {"pairs_per_nm2": 48.4, "mean_A": 3.01}}}, "work_of_separation_J_m2": 2.11, "work_of_parting_one_layer_within_the_wire_J_m2": 4.99, "found_by": "learned potentials' searches over translations and the number of the wire's atoms, with the lowest forms relaxed in r²SCAN. The orientation and termination were chosen, and the interface was kept sharp."}, "in_the_perfect_crystal": [{"form": "in place of Ru", "r²SCAN": {"site_without_the_guest": {"neighbours": "12 Ru at a mean 2.67 Å", "Voronoi_volume_A3": 13.5}, "guest_to_neighbours_A": {"Ru": [2.63, 2.63, 2.63, 2.63, 2.63, 2.63, 2.69, 2.69, 2.69, 2.69, 2.69, 2.7]}, "guest_Voronoi_volume_A3": 13.3, "largest_move_of_the_host_A": 0.02, "guest_Bader_charge_e": 0.02, "guest_Hirshfeld_moment_muB": 0.0}, "PBEsol": {"guest_Hirshfeld_moment_muB": 0.0}, "RPBE": {"guest_Hirshfeld_moment_muB": 0.0}}], "at_the_interface": [{"form": "in place of Ru, 1.4 Å from the plane", "such_places_per_nm2": 0.99, "r²SCAN": {"site_without_the_guest": {"neighbours": "1 Ti at a mean 2.44 Å, 9 Ru at a mean 2.61 Å and 4 N at a mean 3.31 Å", "Voronoi_volume_A3": 13.2}, "guest_to_neighbours_A": {"Ti": [2.37], "Ru": [2.46, 2.5, 2.51, 2.57, 2.61, 2.62, 2.68, 2.69, 2.69], "N": [3.2, 3.27, 3.32, 3.4]}, "guest_Voronoi_volume_A3": 12.8, "largest_move_of_the_host_A": 0.1, "guest_Bader_charge_e": -0.27, "guest_Hirshfeld_moment_muB": 0.0, "segregation_energy_eV": -1.22}, "PBEsol": {"guest_Hirshfeld_moment_muB": 0.0}, "RPBE": {"guest_Hirshfeld_moment_muB": 0.0}}, {"form": "in place of Ru, 1.4 Å from the plane", "such_places_per_nm2": 0.99, "r²SCAN": {"site_without_the_guest": {"neighbours": "1 Ti at a mean 2.45 Å, 9 Ru at a mean 2.61 Å and 4 N at a mean 3.31 Å", "Voronoi_volume_A3": 13.2}, "guest_to_neighbours_A": {"Ti": [2.38], "Ru": [2.48, 2.48, 2.5, 2.6, 2.62, 2.62, 2.67, 2.67, 2.68], "N": [3.2, 3.27, 3.31, 3.41]}, "guest_Voronoi_volume_A3": 12.8, "largest_move_of_the_host_A": 0.11, "guest_Bader_charge_e": -0.27, "guest_Hirshfeld_moment_muB": 0.0, "segregation_energy_eV": -1.17}}, {"form": "in place of Ru, 1.3 Å from the plane", "such_places_per_nm2": 0.99, "r²SCAN": {"site_without_the_guest": {"neighbours": "9 Ru at a mean 2.63 Å, 1 Ti at a mean 2.51 Å and 3 N at a mean 3.18 Å", "Voronoi_volume_A3": 13.4}, "guest_to_neighbours_A": {"Ti": [2.44], "Ru": [2.45, 2.5, 2.51, 2.54, 2.63, 2.63, 2.67, 2.67, 2.75], "N": [3.01, 3.24, 3.39, 3.61]}, "guest_Voronoi_volume_A3": 12.9, "largest_move_of_the_host_A": 0.18, "guest_Bader_charge_e": -0.21, "guest_Hirshfeld_moment_muB": 0.0, "segregation_energy_eV": -1.02}}, {"form": "in place of Ru, 1.3 Å from the plane", "such_places_per_nm2": 0.99, "r²SCAN": {"site_without_the_guest": {"neighbours": "1 Ti at a mean 2.52 Å, 9 Ru at a mean 2.63 Å and 3 N at a mean 3.14 Å", "Voronoi_volume_A3": 13.4}, "guest_to_neighbours_A": {"Ti": [2.45], "Ru": [2.47, 2.51, 2.52, 2.55, 2.6, 2.63, 2.65, 2.7, 2.73], "N": [2.97, 3.23, 3.39, 3.63]}, "guest_Voronoi_volume_A3": 12.9, "largest_move_of_the_host_A": 0.21, "guest_Bader_charge_e": -0.2, "guest_Hirshfeld_moment_muB": 0.0, "segregation_energy_eV": -0.93}}, {"form": "in place of Ru, 1.1 Å from the plane", "such_places_per_nm2": 0.99, "r²SCAN": {"site_without_the_guest": {"neighbours": "9 Ru at a mean 2.69 Å, 2 N at a mean 2.80 Å and 2 Ti at a mean 2.73 Å", "Voronoi_volume_A3": 13.6}, "guest_to_neighbours_A": {"Ru": [2.51, 2.53, 2.53, 2.55, 2.57, 2.73, 2.83, 2.84, 2.89], "Ti": [2.71, 2.77], "N": [2.77, 2.94]}, "guest_Voronoi_volume_A3": 13.4, "largest_move_of_the_host_A": 0.08, "guest_Bader_charge_e": -0.08, "guest_Hirshfeld_moment_muB": 0.0, "segregation_energy_eV": -0.64}}, {"form": "in place of Ru, 1.2 Å from the plane", "such_places_per_nm2": 0.99, "r²SCAN": {"site_without_the_guest": {"neighbours": "1 N at a mean 2.49 Å, 9 Ru at a mean 2.67 Å and 2 Ti at a mean 2.83 Å", "Voronoi_volume_A3": 13.4}, "guest_to_neighbours_A": {"Ru": [2.48, 2.52, 2.54, 2.58, 2.62, 2.64, 2.67, 2.69, 2.74], "Ti": [2.55], "N": [2.81, 3.18]}, "guest_Voronoi_volume_A3": 13.1, "largest_move_of_the_host_A": 0.27, "guest_Bader_charge_e": -0.13, "guest_Hirshfeld_moment_muB": 0.0, "segregation_energy_eV": -0.57}}, {"form": "in place of Ru, 3.4 Å from the plane (the tightest site)", "such_places_per_nm2": 0.99, "r²SCAN": {"site_without_the_guest": {"neighbours": "12 Ru at a mean 2.65 Å", "Voronoi_volume_A3": 13.1}, "guest_to_neighbours_A": {"Ru": [2.48, 2.5, 2.5, 2.56, 2.56, 2.64, 2.65, 2.69, 2.72, 2.78, 2.78, 2.81]}, "guest_Voronoi_volume_A3": 12.9, "largest_move_of_the_host_A": 0.11, "guest_Bader_charge_e": 0.03, "guest_Hirshfeld_moment_muB": 0.0, "segregation_energy_eV": -0.37}}, {"form": "in place of Ru, 3.2 Å from the plane (the roomiest site)", "such_places_per_nm2": 0.99, "r²SCAN": {"site_without_the_guest": {"neighbours": "12 Ru at a mean 2.69 Å", "Voronoi_volume_A3": 13.9}, "guest_to_neighbours_A": {"Ru": [2.62, 2.63, 2.65, 2.65, 2.66, 2.68, 2.7, 2.71, 2.71, 2.71, 2.76, 2.8]}, "guest_Voronoi_volume_A3": 13.8, "largest_move_of_the_host_A": 0.05, "guest_Bader_charge_e": 0.03, "guest_Hirshfeld_moment_muB": 0.0, "segregation_energy_eV": -0.02}}], "lowest_form": {"segregation_energy_eV": {"r²SCAN": -1.22, "PBEsol": -1.26, "RPBE": -1.09}, "agreement": "The methods agree on the sign. In r²SCAN, PBEsol and RPBE the interface binds the guest. They span 0.17 eV, or 13% of the largest."}, "cohesion": {"method": "The cell is parted between its two materials by 13 Å of vacuum, with a dipole correction, and relaxed. The change in the work of separation is the guest's energy on the faces less that in its lowest form at the interface (Rice and Wang's measure), so a positive one strengthens it and a negative one embrittles it. This is ideal brittle parting, with no plasticity, and it matters only as far as the guest gathers there. r²SCAN relaxed 4 of the potential's forms on the faces. The two materials stay joined at the cell's second interface.", "lab_check": "This sort missed its lab check, of the sign of a guest's effect on adhesion. With the guest in the lowest form that counted on either face, r²SCAN (in some cases r²SCAN+rVV10) had the right sign in 12 of 13 cases where it lowers a measured adhesion, and in 6 of 11 where it raises one (3 of 11 before we found values on oxides' faces unsound, and stopped counting them). With the guest kept on the wire's face those were 9 of 13 and 9 of 11. Most of the measurements are loose, and a bare face can be far more reactive than a real one.", "with_the_guest_on_the_face_of_the_wire": {"form": "in place of Ru, in the outermost plane of the face of Ru", "r²SCAN": {"site_without_the_guest": {"neighbours": "9 Ru at a mean 2.66 Å"}, "guest_to_neighbours_A": {"Ru": [2.55, 2.56, 2.56, 2.67, 2.68, 2.68, 2.68, 2.69, 2.69]}, "largest_move_of_the_host_A": 0.05, "guest_Bader_charge_e": -0.03, "guest_Hirshfeld_moment_muB": 0.0, "change_in_work_function_eV": -0.02, "segregation_energy_eV": -0.46}, "PBEsol": {"guest_Hirshfeld_moment_muB": 0.0}, "RPBE": {"guest_Hirshfeld_moment_muB": 0.0}, "change_in_work_of_separation_eV_per_guest": {"r²SCAN": 0.75, "PBEsol": 0.77, "RPBE": 0.62}, "at_this_coverage": {"r²SCAN": {"J_m2": 0.12, "percent_of_the_clean_work": 5.6}}, "agreement": "The methods agree on the sign. In r²SCAN, PBEsol and RPBE it raises the work of separation of the interface. They span 0.15 eV, or 19% of the largest."}, "with_the_guest_on_the_face_of_the_other_material": {"form": "added, 1.6 Å beyond the outermost plane of the face of TiN", "r²SCAN": {"guest_to_neighbours_A": {"N": [1.78]}, "largest_move_of_the_host_A": 0.12, "guest_Bader_charge_e": -0.21, "guest_Hirshfeld_moment_muB": 0.43, "change_in_work_function_eV": 0.41, "segregation_energy_eV": 1.62}, "PBEsol": {"guest_Hirshfeld_moment_muB": 0.0}, "RPBE": {"guest_Hirshfeld_moment_muB": 0.04}, "change_in_work_of_separation_eV_per_guest": {"r²SCAN": 2.84, "PBEsol": 2.96, "RPBE": 2.52}, "at_this_coverage": {"r²SCAN": {"J_m2": 0.45, "percent_of_the_clean_work": 21.3}}, "agreement": "The methods agree on the sign. In r²SCAN, PBEsol and RPBE it raises the work of this parting, which isn't the easiest. They span 0.44 eV, or 15% of the largest."}}, "structure": {"about": "The lowest form at the interface, relaxed in r²SCAN, in Å, from the guest outwards. The interface is normal to z.", "cell": [[-2.704, 9.368, 0.0], [-10.817, 0.0, 0.0], [-0.429, -0.502, 21.452]], "atoms": "Ni 0.00 0.00 0.00; Ti -0.17 0.08 2.36; Ru -1.36 -0.78 -1.89; Ru 1.36 -0.76 -1.96; Ru 0.01 1.54 -1.98; Ru 2.54 -0.06 0.39; Ru 1.20 2.30 0.30; Ru -1.25 -2.27 0.38; Ru 1.34 -2.32 0.02; Ru -2.65 0.07 0.41; Ru -1.32 2.34 0.07; N 1.99 -0.32 2.49; N -0.56 -2.06 2.48; N 0.27 2.22 2.45; N -2.25 0.45 2.51; Ru 2.68 1.55 -1.77; Ru -2.73 1.56 -1.84; Ru -0.03 -3.14 -1.92; Ti 2.36 1.76 2.53; Ti 1.66 -2.53 2.45; Ru 0.00 -0.02 -4.03; Ti -2.64 -1.65 2.55; Ti -1.93 2.70 2.48; Ru -2.71 -3.09 -1.77; Ru -4.05 -0.76 -1.81; Ru 4.05 -0.79 -1.80; Ru 1.36 3.90 -1.82; N -0.14 0.08 4.54; Ru -1.35 3.89 -1.96; Ru 2.73 -3.12 -1.91; Ru -4.01 -2.26 0.27; Ru 4.07 2.18 0.40; Ru 0.09 -4.67 0.22; Ru 4.03 -2.43 0.42; Ru -4.04 2.45 0.44; Ru -2.71 0.00 -3.95; Ru -1.37 -2.35 -3.96; Ru 2.72 0.01 -3.98; Ru 1.37 2.34 -4.00; Ru -1.35 2.33 -4.02; Ti 4.07 -0.72 2.52; Ru 1.36 -2.35 -4.03; Ti -0.93 -4.14 2.52; Ti 1.94 -0.36 4.58; Ti 0.66 4.28 2.49; Ti -0.51 -2.02 4.58; Ti 0.22 2.19 4.58; Ti -4.32 0.88 2.56; Ti -2.22 0.50 4.61; Ru -2.67 -4.52 0.41; N 4.40 1.42 2.53; Ru 2.69 4.53 0.43; N 3.71 -2.84 2.52; Ru -5.33 0.00 0.27; Ru 2.63 -4.65 0.12; N 1.18 -4.61 2.47; N 1.57 -2.47 4.56; N 2.70 3.99 2.55; N -2.96 -3.81 2.54; N 2.31 1.79 4.61; N -4.68 -1.20 2.57; N -2.60 -1.63 4.64; N -3.97 2.99 2.54; N -1.86 2.63 4.58; Ru 4.06 3.88 -1.72; Ru -5.41 1.56 -1.76; Ru -4.08 3.93 -1.77; Ru 4.05 2.34 -3.93; Ru -4.07 2.34 -3.93; Ru -4.07 -2.35 -3.95; Ru 4.07 -2.34 -3.95; Ru 0.02 4.67 -4.02; N 4.04 -0.76 4.62; N -0.88 -4.17 4.61; Ru -1.34 -0.79 -6.13; Ru 1.36 -0.79 -6.14; N 0.59 4.34 4.58; Ru 0.01 1.55 -6.16; N -4.32 0.93 4.64; Ru 5.41 -3.16 -1.78; Ti 4.40 1.39 4.65; Ti 3.68 -2.89 4.61; Ti 1.21 -4.59 4.60; Ti 2.68 3.95 4.63; Ru 2.71 4.67 -3.94; Ru 5.40 0.00 -3.94; Ti -0.14 0.12 6.69; Ti -2.97 -3.78 4.65; Ru -2.71 4.67 -3.98; Ti -4.69 -1.19 4.66; Ti -3.96 3.03 4.64; Ru -2.70 1.55 -6.10; Ru 2.69 1.55 -6.14; Ru 0.01 -3.15 -6.13; N 1.94 -0.34 6.70; N -0.51 -2.03 6.70; N 0.22 2.22 6.70; Ti 5.76 -3.27 2.54; N -2.23 0.52 6.72; Ti 1.58 -2.47 6.68; Ti 2.31 1.76 6.71; Ru -2.70 -3.13 -6.06; Ru -4.06 -0.78 -6.06; Ru 4.03 -0.80 -6.13; Ru -1.34 3.88 -6.16; Ru 1.35 3.89 -6.15; Ru 2.71 -3.14 -6.14; Ti -2.61 -1.63 6.76; Ti -6.05 3.49 2.55; Ti -1.86 2.68 6.70; Ti 4.03 -0.77 6.73; Ti -0.88 -4.16 6.72; Ti 0.59 4.31 6.69; Ti -4.32 0.92 6.75; N 5.76 -3.32 4.64; Ru -5.43 4.68 -3.93; N 4.41 1.36 6.76; N 3.66 -2.90 6.72; N 1.21 -4.59 6.70; N 2.68 3.92 6.73; Ru 4.03 3.88 -6.09; Ru -4.05 3.90 -6.07; Ru -5.43 1.55 -6.06; N -2.97 -3.74 6.78; Ru 0.00 -0.05 -8.30; N -4.69 -1.19 6.78; N -6.04 3.49 4.64; N -3.96 3.07 6.76; Ru -2.68 0.00 -8.18; Ru -1.32 -2.35 -8.20; Ru 1.34 -2.38 -8.29; Ru 5.38 -3.16 -6.11; Ru -1.33 2.30 -8.33; Ru 2.71 0.01 -8.32; Ru 1.35 2.35 -8.37; N -0.15 0.16 8.81; Ti -0.47 -2.00 8.79; Ti 1.94 -0.39 8.81; Ti 0.23 2.22 8.79; Ti -2.19 0.50 8.82; N 1.57 -2.46 8.77; N 2.30 1.72 8.80; N -2.55 -1.58 8.85; Ru -4.05 2.34 -8.13; Ru -4.09 -2.36 -8.12; N -1.86 2.72 8.80; Ti 5.76 -3.29 6.77; Ru 4.04 2.32 -8.26; Ru 4.06 -2.35 -8.28; Ru 0.00 4.66 -8.34; Ti -6.04 3.51 6.75; N 4.00 -0.82 8.83; N -0.85 -4.11 8.82; Ru 5.38 -0.02 -8.17; N 0.60 4.29 8.81; Ru -2.67 4.66 -8.26; Ru 2.71 4.66 -8.30; N -4.29 0.95 8.88; Ti 1.21 -4.54 8.78; Ti 4.34 1.43 8.86; Ti 3.62 -2.93 8.82; Ti 2.63 3.95 8.82; Ti -2.91 -3.79 8.92; Ti -3.89 3.01 8.87; Ti -4.77 -1.14 8.91; Ru 1.31 -0.87 -10.36; Ru -0.02 1.40 -10.50; Ru -1.45 -0.86 -10.50; Ru -2.79 1.50 -10.33; Ru -5.42 4.67 -8.12; Ru -4.05 -0.81 -10.12; Ru -2.72 -3.14 -10.11; Ru 2.70 1.68 -10.54; Ru -0.04 -3.21 -10.54; N 5.70 -3.35 8.86; Ru 2.63 -3.13 -10.36; Ru -1.37 3.78 -10.53; Ru 4.10 -0.72 -10.52; N -6.09 3.48 8.88; Ru 1.32 4.03 -10.50; Ru -4.08 3.87 -10.17; Ru -5.35 1.54 -10.21; Ru 4.20 3.90 -10.39; Ru 5.53 -3.09 -10.48"}, "run_times": ["relaxations with the learned potential PET-MAD, which propose the guest's sites, 3 runs (96 to 184 atoms): 163 to 320 s each on 16 vCPUs (AMD EPYC, Intel Xeon).", "r²SCAN relaxation, 3 runs (96 to 97 atoms): 80 to 1,256 s each on 8 vCPUs (AMD EPYC, Intel Xeon).", "r²SCAN single point, with a search for lower electronic states, in the DFT code (96 atoms): 664 s on 8 vCPUs (AMD EPYC).", "r²SCAN single point, with a search for lower electronic states, in the DFT code, 2 runs (96 to 184 atoms): 746 to 2,084 s each on 16 vCPUs (AMD EPYC, Intel Xeon).", "PBEsol stresses of the perfect crystal, for its lattice, in the DFT code (2 atoms): 13 s on 16 vCPUs (AMD EPYC).", "PBEsol single point, with a search for lower electronic states, in the DFT code, 2 runs (96 atoms): 578 to 642 s each on 8 vCPUs (AMD EPYC).", "RPBE stresses of the perfect crystal, for its lattice, in the DFT code (2 atoms): 13 s on 16 vCPUs (AMD EPYC).", "RPBE single point, with a search for lower electronic states, in the DFT code, 2 runs (96 atoms): 513 to 588 s each on 8 vCPUs (AMD EPYC).", "r²SCAN relaxation, 8 runs (184 atoms): 370 to 1,901 s each on 16 vCPUs (AMD EPYC, AMD EPYC 9845, Intel Xeon).", "r²SCAN relaxation, in which at least one calculation stopped for want of memory, 2 runs: 823 to 2,180 s each on 16 vCPUs (AMD EPYC, Intel Xeon).", "r²SCAN relaxation (184 atoms): 475 s on 32 vCPUs (AMD EPYC).", "r²SCAN relaxation, 6 runs (184 to 185 atoms): 26 to 71 s each on one H100.", "r²SCAN single point, with a search for lower electronic states, in the DFT code, 10 runs (184 to 185 atoms): 39 to 90 s each on one H100.", "PBEsol single point, with a search for lower electronic states, in the DFT code, 3 runs (184 to 185 atoms): 43 to 57 s each on one H100.", "PBEsol single point, with a search for lower electronic states, in the DFT code, 2 runs (184 atoms): 29 to 40 s each on one H200.", "RPBE single point, with a search for lower electronic states, in the DFT code, 3 runs (184 to 185 atoms): 35 to 54 s each on one H100.", "RPBE single point, with a search for lower electronic states, in the DFT code, 2 runs (184 atoms): 37 to 39 s each on one H200.", "r²SCAN relaxation (184 atoms): 20 s on one H200.", "r²SCAN single point, with a search for lower electronic states, in the DFT code (184 atoms): 73 s on one H200."]}